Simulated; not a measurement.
{"formula": "Na3NbO4", "space_group": "P2/c", "property": "spin–orbit splittings at the band edges", "method": {"name": "r²SCAN with spin–orbit coupling", "program": "dft", "known_error": "In our tests on 11 semiconductors with no atom heavier than tellurium, r²SCAN's split-off energies were typically 5% under the measured ones (in Carrier and Wei, arXiv:cond-mat/0403409), while its gaps are usually too narrow, and its spin splittings have had only one test against measurement (Sakano et al., arXiv:1205.3005)."}, "notes": ["The bands, and so the gap, were made self-consistent with spin–orbit coupling, with no atom moved.", "The crystal has an inversion, which with time reversal keeps every level twofold, so no band's spins are split.", "Coordinates of k are in the reciprocal axes of the conventional cell.", "The remaining notes are on the crystal's structure and ground state.", "In a wide-gap oxide of Ti, V, Nb, Ta, Mo or W, the gap in r²SCAN is typically 0 to 15% below the measured edge of absorption, by our tests."], "caution": "The crystal's structure or ground state is in some doubt; see the notes after the results.", "structure": {"cell": {"a": 5.739, "b": 6.539, "c": 5.437, "beta": 109.39}, "sites": [["Na", "2e", 0, 0.1179, 0.25], ["Na", "2e", 0, 0.6218, 0.25], ["Na", "2f", 0.5, 0.8769, 0.25], ["Nb", "2f", 0.5, 0.357, 0.25], ["O", "4g", 0.2763, 0.164, 0.0405], ["O", "4g", 0.3008, 0.3989, 0.4891]], "relaxed_in": "r²SCAN", "starting_structure": "a calculated one from the Open Quantum Materials Database"}, "values": {"r²SCAN_gap_without_the_coupling_eV": 4.44, "r²SCAN_gap_with_the_coupling_eV": 4.44, "valence_top_at": "near k = (0.14, 0, −0.32)", "conduction_bottom_at": "near k = (0.35, 0.5, −0.36)", "valence_spin_splitting_meV": 0, "valence_spin_splitting_coefficient_α_eV_Å": 0, "conduction_spin_splitting_meV": 0, "conduction_spin_splitting_coefficient_α_eV_Å": 0}, "ground_state": {"method": "r²SCAN", "program": "dft", "energy_above_hull_meV_per_atom": 8, "magnetic_order": "none"}, "notes_on_the_results": {"notes": ["Without the coupling, neither edge is a threefold level that lies clear of the other bands, so no split-off energy is given.", "The remaining notes are on the crystal's structure and ground state.", "The crystal lies 8 meV per atom above another structure of this formula, a measured one (COD 1572650) in space group C2/m."]}, "run_times": {"this_property": ["r²SCAN+SOC single point with band energies (16 atoms, 48 k-points, with a search for the band edges over many further k-points): 23 s on 16 vCPUs (Intel Xeon)."]}}